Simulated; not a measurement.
{"formula": "CaAgAu2Zn2", "space_group": "P-3m1", "property": "Mössbauer parameters", "of": {"nucleus": "197Au"}, "method": {"name": "r²SCAN", "program": "dft", "known_error": "Those of linear gold(I) were 11 to 38% too small, and those of square-planar gold(III) up to 1.9 mm/s off, most of all where the measured one is near zero."}, "notes": ["Spin–orbit coupling is left out, which can move the gradients at and beside Au. In our tests it moved some heavy elements' by next to nothing, and Bi's in Bi₂Se₃ by over half.", "The line was fitted to shifts from −1.47 to +2.45 mm/s, so one outside that range may be further off."], "values": {"sites": {"Au": {"isomer_shift_mm_per_s": null, "quadrupole_splitting_mm_per_s": 1.95, "Vzz_1e21_V_per_m2": 18.4, "asymmetry": 0, "Vzz_axis": "along c (towards a neighbouring Zn)"}}}, "structure": {"cell": {"a": 4.469, "c": 6.63}, "sites": [["Ca", "1a", 0, 0, 0], ["Ag", "1b", 0, 0, 0.5], ["Au", "2d", "1/3", "2/3", 0.2765], ["Zn", "2d", "1/3", "2/3", 0.6896]], "relaxed_in": "r²SCAN", "starting_structure": "a calculated one from the Alexandria database"}, "ground_state": {"method": "r²SCAN", "program": "dft", "energy_above_hull_meV_per_atom": 8, "magnetic_order": "none"}, "notes_on_the_results": {"notes": ["The parameters are for atoms at rest. Velocities are for the γ ray of 77.3 keV. The splitting has the sign of eQVzz, for the ground level's tabulated quadrupole moment Q of +547 mb (Stone, IAEA, INDC(NDS)-0833, 2021).", "At Au the isomer shift comes out as +5.13 mm/s.", "By Löwdin's projections in the DFT code, Au's d orbitals hold 9.76 electrons, and dxy + dx²−y² − (dxz + dyz)/2 − dz² is −0.03, with z along the axis of Vzz. These counts move charge from anions to cations, so they compare only between sites with like neighbours, and to about 0.03 electron. A positive imbalance makes Vzz more positive, but uneven p orbitals, which aren't counted, often outweigh it.", "The isomer shift is against a source in Pt, from the density at the nucleus by a straight line that is fitted to the measured shifts of 12 sites. It misses those by nearly a fifth of their range, so the shift isn't given as a value."]}, "run_times": {"this_property": ["r²SCAN single point with electric field gradients (6 atoms, 4,212 k-points): 44 s on 4 vCPUs (Intel Xeon).", "r²SCAN single point with electric field gradients on a coarser k-mesh as a check (6 atoms, 1,960 k-points): 21 s on 4 vCPUs (Intel Xeon).", "r²SCAN single point (6 atoms, 972 k-points): 22 s on 4 vCPUs (AMD EPYC).", "Together these used 5.8 vCPU-minutes."]}}